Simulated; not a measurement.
{"formula": "FeCr2S4", "space_group": "Fd-3m", "property": "Bader charges", "method": {"name": "r²SCAN, with Bader's analysis of the density", "program": "our DFT code", "known_error": "In our tests on over 100 crystals, our DFT code's and VASP's mean charges of an element differed by 0.01 e in the median, and by about 0.3 e at most, in perchlorates, where our DFT code's match a calculation with all the electrons."}, "notes": ["A Bader charge is not an oxidation state: in a salt it's usually smaller, and in an alloy it also counts how the atoms share the space.", "Our own script averages the atoms' charges, and gives any maximum of the density on a bond between two like atoms of a non-metal or metalloid to those atoms.", "The remaining notes are on the crystal's structure and ground state.", "r²SCAN's large moments can open a gap in a chalcogenide or pnictide of Fe, Co or Ni that is really a metal, as FeSe is, though a real gap may also be over twice as wide.", "r²SCAN can choose the wrong magnetic order, or give one to a crystal that really has none."], "structure": {"origin_choice": 2, "cell": {"a": 9.972}, "sites": [["Fe", "8a", 0.125, 0.125, 0.125], ["Cr", "16d", 0.5, 0.5, 0.5], ["S", "32e", 0.2589, 0.2589, 0.2589]], "relaxed_in": "r²SCAN", "starting_structure": "a measured one from the Crystallography Open Database"}, "values": {"mean_charges_e": {"Fe": 1.11, "Cr": 1.41, "S": -0.98}, "mean_basin_volumes_Å3": {"Fe": 13.2, "Cr": 9.6, "S": 22.9}}, "ground_state": {"method": "r²SCAN", "program": "our DFT code", "energy_above_hull_meV_per_atom": null, "magnetic_order": "ferrimagnetic"}, "notes_on_the_results": {"notes": ["The remaining notes are on the crystal's structure and ground state.", "The d electrons can settle in several states here, and a plain start needn't reach the lowest. So after a first relaxation and search of the magnetic orders, our DFT code searched for it, on coarse settings and with no symmetry imposed. The r²SCAN structure and order were then found again, starting from that search's orbitals, which may have less symmetry than the structure that is given. A lower state may still exist, as in a larger cell. The crystal isn't compared with competing phases, since their orbitals weren't searched in that way."]}, "run_times": {"this_property": ["Our DFT code, r²SCAN single point with Bader charges (14 atoms, 200 k-points, spin-polarised): 1.7 min on 4 vCPUs (Intel Xeon)."]}}